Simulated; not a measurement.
{"material": "amorphous Hf₀.₆Ti₀.₄O₂ on monolayer MoSe₂", "family": "amorphous insulators on monolayer channels", "design": {"channel": "MoSe2", "host": "Hf", "guest": "Ti", "share": 0.4, "nitrogen": 0}, "what": "one periodic stack of amorphous Hf₀.₆Ti₀.₄O₂ and monolayer MoSe₂, with two interfaces", "formula": "Hf24Mo12Ti16H8O84Se24", "method": "A stack is periodic, with one perfect trigonal prismatic sheet of 12 formula units between the two faces of a film of the insulator. The film was melted and quenched alone by the learned potential PET-MAD, with every mass set to 25 u, and four hydrogens on each face, which extra anions balance (two H₂O in an oxide). Restraints kept it within 21 Å, the anions apart, and each hydrogen on an anion near its face. That potential, with D3's dispersion, laid the sheet on the film and set the stack's height. Then r²SCAN+rVV10 relaxed its atoms for up to about eight steps at Γ, and r²SCAN at one other k-point lined up the sheet and the film's middle by the potentials at their atoms. The insulator's edges are medians over 6 cells of the glass alone, which PET-MAD quenched and r²SCAN relaxed. They are from PBE0 with 1/ε∞ of exact exchange, in one snapshot of PET-MAD's zero-point and 300 K vibrations. The sheet is cut from the 2H crystal, as r²SCAN+rVV10 relaxes that. Its edges are the free sheet's in HSE06, each moved as spin–orbit coupling moves r²SCAN's. The code is our DFT code, but for the crystal, the spin–orbit shifts and the glass's ε∞, which are VASP's.", "check_against_measurements": {"summary": "This method failed its check, against 20 barriers for holes by photoemission on MoS₂ and WS₂ of one or more layers. A change of insulator was 1.31 eV off (root mean square), where 0.5 was allowed and predicting no change gives 1.28. The values were 1.0 eV off, and the worst, one each of TiO₂ and ZnO, 2.5 eV. Three changes of channel on silica were 0.95 eV off, against 0.57. Six conduction edges by internal photoemission were from 0.4 eV too low to 1.4 eV too high. These figures are from before hydrogen was tethered to the anions in the melt. The channel's gap, which the barrier for electrons subtracts, is unchecked, as are the density, the permittivity and the bonds.", "properties": {}}, "caveats": ["The barriers rest on the dipoles of the film's faces, which the potential and the assumed amount of hydrogen set, and the standard errors leave that out. The potential feels no long-range field, and nothing keeps a film unpolarised. So a stack's barriers are for the film's middle, between faces whose own can differ by 2 eV. An insulator that is grown on a sheet may meet it quite differently, and its screening of the sheet's gap isn't included.", "A stack has a gap if r²SCAN gives it over 0.3 eV at its one k-point. The others are averaged in, and the mean is unsound if they are the majority.", "By our own rule, a cell is partly crystallised if its cations' strongest Bragg peak is over half a perfect crystal's. Glassy ones have 0.15 to 0.4 of it, and some lie between.", "The hybrid's gaps of these glasses can miss those of real films by about 2 eV either way. Silica's is 9.9 eV against a measured 8.9 (Afanas'ev and Stesmans, 2000).", "The quick quench leaves defects in some films, such as molecules of water, or silicon with under four anions."], "this_stack": {"electron_barrier_ev": 0.903, "hole_barrier_ev": 2.631, "r2scan_gap_at_one_k_point_ev": 1.631}, "mean_of_all_stacks": {"electron_barrier_ev": 0.868, "hole_barrier_ev": 2.665, "percent_with_a_gap": 100.0}, "partly_crystallised": false, "strongest_bragg_peak_of_the_cations": 0.291, "closest_pair_across_without_hydrogen": {"atoms": "Se–O", "angstrom": 2.89}, "hydrogens_on_no_anion": 0, "oxygens_with_two_or_more_hydrogens": 1, "quench_ps": 13.8, "structure_from_learned_potential": {"lattice_angstrom": [[11.46, 0.0, 0.0], [-5.73, 9.924, 0.0], [0.0, 0.0, 22.282]], "sites_fractional": [["Mo", 0.1743, 0.6487, 0.0842], ["Se", 0.8408, 0.3162, 0.0089], ["Se", 0.842, 0.3164, 0.1582], ["Mo", 0.3413, 0.9821, 0.0846], ["Se", 0.0078, 0.649, 0.0095], ["Se", 0.0075, 0.6482, 0.1584], ["Mo", 0.1743, 0.149, 0.0847], ["Se", 0.8426, 0.8169, 0.0099], ["Se", 0.8409, 0.8165, 0.1577], ["Mo", 0.3421, 0.483, 0.0846], ["Se", 0.0091, 0.15, 0.0093], ["Se", 0.0084, 0.1525, 0.1565], ["Mo", 0.5081, 0.816, 0.0838], ["Se", 0.1768, 0.4826, 0.0102], ["Se", 0.174, 0.4822, 0.1584], ["Mo", 0.508, 0.3156, 0.0848], ["Se", 0.1741, 0.9821, 0.0106], ["Se", 0.1739, 0.9819, 0.1591], ["Mo", 0.675, 0.6496, 0.0837], ["Se", 0.3402, 0.314, 0.0117], ["Se", 0.3411, 0.3163, 0.1594], ["Mo", 0.8417, 0.9837, 0.0834], ["Se", 0.5085, 0.649, 0.0096], ["Se", 0.5089, 0.6505, 0.1583], ["Mo", 0.6754, 0.1503, 0.0838], ["Se", 0.3408, 0.8155, 0.0104], ["Se", 0.3413, 0.8153, 0.1584], ["Mo", 0.8414, 0.4819, 0.0837], ["Se", 0.5077, 0.149, 0.0103], ["Se", 0.5086, 0.1491, 0.1588], ["Mo", 0.0078, 0.8151, 0.0843], ["Se", 0.6737, 0.4818, 0.0097], ["Se", 0.6754, 0.4835, 0.1583], ["Mo", 0.0077, 0.3171, 0.0832], ["Se", 0.6746, 0.9831, 0.0091], ["Se", 0.6744, 0.9833, 0.1573], ["O", 0.9463, 0.9877, 0.8702], ["O", 0.839, 0.1647, 0.5507], ["O", 0.774, 0.3798, 0.587], ["O", 0.2219, 0.717, 0.4598], ["O", 0.9908, 0.7394, 0.5033], ["O", 0.8547, 0.5753, 0.3835], ["Ti", 0.9231, 0.1047, 0.4901], ["Ti", 0.9163, 0.8234, 0.8414], ["Hf", 0.1847, 0.0651, 0.4204], ["Hf", 0.2637, 0.4559, 0.8374], ["Ti", 0.5101, 0.1522, 0.3956], ["O", 0.3181, 0.1606, 0.645], ["O", 0.0736, 0.8438, 0.8732], ["Hf", 0.7212, 0.9201, 0.7455], ["O", 0.4617, 0.5831, 0.3144], ["O", 0.296, 0.5883, 0.762], ["Ti", 0.2667, 0.408, 0.4812], ["O", 0.6613, 0.1545, 0.4464], ["O", 0.4166, 0.4357, 0.8928], ["O", 0.4083, 0.6498, 0.8682], ["O", 0.2248, 0.787, 0.7867], ["Ti", 0.0663, 0.3208, 0.3857], ["O", 0.3616, 0.9748, 0.6955], ["Hf", 0.6198, 0.3725, 0.6394], ["Hf", 0.1406, 0.006, 0.6827], ["Ti", 0.0811, 0.6795, 0.7383], ["O", 0.5647, 0.7413, 0.7825], ["Ti", 0.8999, 0.0007, 0.3415], ["Hf", 0.2464, 0.967, 0.8348], ["O", 0.2971, 0.4858, 0.6554], ["O", 0.6752, 0.39, 0.4739], ["O", 0.6232, 0.488, 0.5677], ["O", 0.8623, 0.692, 0.6043], ["Ti", 0.3825, 0.6345, 0.3702], ["O", 0.0466, 0.7941, 0.6942], ["O", 0.8881, 0.008, 0.2608], ["Hf", 0.9613, 0.8822, 0.5621], ["O", 0.8164, 0.8257, 0.3646], ["O", 0.2518, 0.95, 0.4692], ["Hf", 0.4778, 0.5907, 0.7102], ["O", 0.4295, 0.1504, 0.7894], ["O", 0.7204, 0.0045, 0.3431], ["O", 0.7641, 0.498, 0.6936], ["O", 0.2148, 0.2486, 0.4398], ["O", 0.0943, 0.3417, 0.7834], ["O", 0.9543, 0.3783, 0.3686], ["O", 0.0546, 0.3136, 0.4823], ["O", 0.5581, 0.9591, 0.768], ["Hf", 0.6153, 0.8676, 0.6095], ["O", 0.0096, 0.0916, 0.558], ["O", 0.1297, 0.2079, 0.6713], ["O", 0.4536, 0.7512, 0.6644], ["O", 0.2379, 0.5164, 0.5349], ["O", 0.3235, 0.0558, 0.3522], ["O", 0.131, 0.534, 0.8727], ["Hf", 0.9412, 0.1536, 0.6336], ["O", 0.6337, 0.2813, 0.352], ["O", 0.913, 0.6644, 0.782], ["Hf", 0.2946, 0.6579, 0.6028], ["O", 0.1643, 0.6298, 0.6753], ["O", 0.5082, 0.2145, 0.5596], ["O", 0.155, 0.0152, 0.771], ["Hf", 0.6204, 0.7328, 0.4892], ["O", 0.7119, 0.2598, 0.772], ["O", 0.7509, 0.8434, 0.5609], ["O", 0.4162, 0.2076, 0.4417], ["Hf", 0.7552, 0.4656, 0.7866], ["O", 0.1145, 0.2976, 0.3112], ["O", 0.2029, 0.2505, 0.8503], ["Ti", 0.8849, 0.2848, 0.7866], ["O", 0.5263, 0.7677, 0.4162], ["O", 0.3334, 0.1316, 0.8918], ["Ti", 0.0425, 0.4389, 0.5384], ["O", 0.095, 0.6132, 0.5632], ["Ti", 0.6335, 0.9715, 0.4082], ["O", 0.8529, 0.8549, 0.7651], ["Hf", 0.5728, 0.5879, 0.8425], ["O", 0.4689, 0.969, 0.3902], ["O", 0.9042, 0.4366, 0.4891], ["O", 0.32, 0.8397, 0.5768], ["O", 0.9971, 0.9606, 0.468], ["O", 0.5696, 0.1877, 0.6684], ["O", 0.7374, 0.9533, 0.4687], ["O", 0.9387, 0.1378, 0.4055], ["O", 0.0437, 0.3624, 0.6107], ["O", 0.2428, 0.4839, 0.408], ["O", 0.6695, 0.7514, 0.6759], ["O", 0.4616, 0.5123, 0.4708], ["Hf", 0.4018, 0.7722, 0.805], ["O", 0.5938, 0.4073, 0.8415], ["Hf", 0.2634, 0.8366, 0.3904], ["Hf", 0.6868, 0.2063, 0.5362], ["O", 0.659, 0.5868, 0.7599], ["O", 0.752, 0.6664, 0.4786], ["Ti", 0.1779, 0.7951, 0.52], ["O", 0.1576, 0.9369, 0.5881], ["O", 0.9305, 0.2398, 0.8682], ["O", 0.0796, 0.0527, 0.3471], ["O", 0.3201, 0.3268, 0.5524], ["O", 0.4771, 0.4239, 0.6678], ["O", 0.3859, 0.9048, 0.8679], ["O", 0.9207, 0.2675, 0.702], ["O", 0.9854, 0.4878, 0.7531], ["O", 0.9523, 0.945, 0.6521], ["Ti", 0.0098, 0.1539, 0.8383], ["Hf", 0.8193, 0.5538, 0.5348], ["Hf", 0.9099, 0.7562, 0.4142], ["O", 0.5737, 0.0249, 0.5796], ["O", 0.0928, 0.8359, 0.3783], ["Ti", 0.3933, 0.2813, 0.8496], ["Ti", 0.3015, 0.3141, 0.6341], ["O", 0.7576, 0.7018, 0.8764], ["O", 0.8719, 0.4307, 0.8519], ["Hf", 0.3968, 0.0344, 0.6112], ["Hf", 0.8043, 0.3947, 0.404], ["Hf", 0.4963, 0.3614, 0.5031], ["O", 0.7526, 0.0151, 0.6655], ["Ti", 0.5202, 0.0991, 0.7418], ["O", 0.4046, 0.4508, 0.7824], ["O", 0.8596, 0.095, 0.7811], ["Hf", 0.1111, 0.4362, 0.7025], ["O", 0.3016, 0.7159, 0.3374], ["Hf", 0.8306, 0.7144, 0.6979], ["O", 0.486, 0.725, 0.55], ["H", 0.1486, 0.2362, 0.3061], ["H", 0.555, 0.6298, 0.3031], ["H", 0.8087, 0.0084, 0.2466], ["H", 0.2953, 0.0587, 0.3117], ["H", 0.8262, 0.3784, 0.887], ["H", 0.1581, 0.6016, 0.9036], ["H", 0.4532, 0.9575, 0.8974], ["H", 0.0316, 0.4968, 0.8651]]}, "structure_after_r2scan": {"lattice_angstrom": [[11.46, 0.0, 0.0], [-5.73, 9.924, 0.0], [0.0, 0.0, 22.282]], "sites_fractional": [["Mo", 0.2165, 0.6231, 0.0834], ["Se", 0.8842, 0.2922, 0.0084], ["Se", 0.8831, 0.2888, 0.1578], ["Mo", 0.3838, 0.9567, 0.0834], ["Se", 0.0492, 0.6244, 0.0094], ["Se", 0.0503, 0.6232, 0.1585], ["Mo", 0.2181, 0.1244, 0.0834], ["Se", 0.8852, 0.791, 0.009], ["Se", 0.8838, 0.7931, 0.1583], ["Mo", 0.3844, 0.4576, 0.0838], ["Se", 0.0525, 0.1249, 0.0078], ["Se", 0.0516, 0.1244, 0.157], ["Mo", 0.5487, 0.7892, 0.0818], ["Se", 0.2181, 0.4564, 0.0088], ["Se", 0.2162, 0.4564, 0.1581], ["Mo", 0.5508, 0.2909, 0.0839], ["Se", 0.2163, 0.9559, 0.0096], ["Se", 0.2181, 0.9577, 0.1585], ["Mo", 0.7182, 0.625, 0.0835], ["Se", 0.3849, 0.2916, 0.0104], ["Se", 0.384, 0.2907, 0.1587], ["Mo", 0.8848, 0.9583, 0.0823], ["Se", 0.551, 0.6227, 0.0083], ["Se", 0.5512, 0.6255, 0.1577], ["Mo", 0.7166, 0.1247, 0.0819], ["Se", 0.3819, 0.7893, 0.0084], ["Se", 0.3837, 0.7895, 0.1577], ["Mo", 0.8835, 0.4568, 0.0838], ["Se", 0.5491, 0.1243, 0.0081], ["Se", 0.5512, 0.1237, 0.1578], ["Mo", 0.0501, 0.7907, 0.0843], ["Se", 0.7173, 0.4576, 0.0089], ["Se", 0.7176, 0.458, 0.1584], ["Mo", 0.0505, 0.2903, 0.0829], ["Se", 0.717, 0.9572, 0.007], ["Se", 0.714, 0.9561, 0.1542], ["O", 0.9358, 0.9896, 0.8697], ["O", 0.8246, 0.174, 0.5481], ["O", 0.7577, 0.3841, 0.5871], ["O", 0.2034, 0.7221, 0.4571], ["O", 0.9768, 0.7488, 0.5031], ["O", 0.8381, 0.5832, 0.3823], ["Ti", 0.9083, 0.1041, 0.4902], ["Ti", 0.9067, 0.8232, 0.8411], ["Hf", 0.1741, 0.0743, 0.4209], ["Hf", 0.2539, 0.4591, 0.8377], ["Ti", 0.4953, 0.1591, 0.3935], ["O", 0.284, 0.1626, 0.6453], ["O", 0.0592, 0.8394, 0.8775], ["Hf", 0.7131, 0.9259, 0.7447], ["O", 0.4463, 0.5837, 0.3142], ["O", 0.281, 0.5936, 0.7635], ["Ti", 0.2555, 0.4171, 0.4821], ["O", 0.6467, 0.1611, 0.446], ["O", 0.3987, 0.4337, 0.8915], ["O", 0.4028, 0.6524, 0.8679], ["O", 0.2184, 0.7929, 0.789], ["Ti", 0.055, 0.3332, 0.3881], ["O", 0.3106, 0.9633, 0.6883], ["Hf", 0.6056, 0.3761, 0.64], ["Hf", 0.142, 0.9859, 0.6884], ["Ti", 0.0776, 0.6791, 0.7392], ["O", 0.5553, 0.7492, 0.7817], ["Ti", 0.8918, 0.0141, 0.3426], ["Hf", 0.2323, 0.9617, 0.8406], ["O", 0.2949, 0.5057, 0.6532], ["O", 0.6631, 0.3946, 0.4755], ["O", 0.6095, 0.4937, 0.5687], ["O", 0.8469, 0.6968, 0.6047], ["Ti", 0.3711, 0.6412, 0.3684], ["O", 0.0286, 0.7776, 0.6922], ["O", 0.8814, 0.0251, 0.262], ["Hf", 0.9528, 0.8918, 0.5656], ["O", 0.8076, 0.8405, 0.3677], ["O", 0.2429, 0.959, 0.4665], ["Hf", 0.4702, 0.6004, 0.709], ["O", 0.4134, 0.1479, 0.791], ["O", 0.7107, 0.0176, 0.3443], ["O", 0.7497, 0.4987, 0.6952], ["O", 0.2046, 0.2574, 0.4413], ["O", 0.0814, 0.3473, 0.7841], ["O", 0.9432, 0.3906, 0.3707], ["O", 0.0465, 0.3266, 0.4834], ["O", 0.5458, 0.9674, 0.767], ["Hf", 0.6088, 0.8794, 0.6086], ["O", 0.9942, 0.0992, 0.5624], ["O", 0.1158, 0.2576, 0.6694], ["O", 0.4492, 0.7677, 0.6647], ["O", 0.2295, 0.5292, 0.5355], ["O", 0.3101, 0.0646, 0.3508], ["O", 0.1259, 0.538, 0.8772], ["Hf", 0.9261, 0.1783, 0.6301], ["O", 0.6223, 0.2903, 0.3522], ["O", 0.9039, 0.6717, 0.7842], ["Hf", 0.2889, 0.6713, 0.6027], ["O", 0.1585, 0.636, 0.6755], ["O", 0.4927, 0.2231, 0.5614], ["O", 0.1349, 0.0016, 0.7761], ["Hf", 0.6092, 0.7407, 0.4881], ["O", 0.6981, 0.2668, 0.774], ["O", 0.7451, 0.8544, 0.5598], ["O", 0.4055, 0.2156, 0.4419], ["Hf", 0.7461, 0.4773, 0.7879], ["O", 0.1014, 0.3053, 0.3143], ["O", 0.1955, 0.2496, 0.8425], ["Ti", 0.885, 0.2958, 0.7894], ["O", 0.514, 0.775, 0.4156], ["O", 0.3204, 0.1315, 0.8937], ["Ti", 0.0352, 0.4589, 0.5358], ["O", 0.0901, 0.6311, 0.5639], ["Ti", 0.6181, 0.9776, 0.4079], ["O", 0.8422, 0.8607, 0.7649], ["Hf", 0.559, 0.5919, 0.8428], ["O", 0.4546, 0.9759, 0.3894], ["O", 0.8967, 0.4567, 0.4884], ["O", 0.3176, 0.8502, 0.571], ["O", 0.9864, 0.974, 0.4703], ["O", 0.5388, 0.1877, 0.672], ["O", 0.7237, 0.9606, 0.4686], ["O", 0.929, 0.1482, 0.4082], ["O", 0.019, 0.384, 0.6098], ["O", 0.2326, 0.4939, 0.4087], ["O", 0.6623, 0.7611, 0.6752], ["O", 0.4507, 0.5212, 0.471], ["Hf", 0.3932, 0.7777, 0.8063], ["O", 0.5809, 0.4118, 0.8404], ["Hf", 0.2487, 0.8432, 0.3887], ["Hf", 0.6708, 0.2141, 0.5351], ["O", 0.6502, 0.595, 0.7596], ["O", 0.7366, 0.6694, 0.4783], ["Ti", 0.1663, 0.8054, 0.5189], ["O", 0.153, 0.9401, 0.5827], ["O", 0.9297, 0.246, 0.8696], ["O", 0.0702, 0.0643, 0.3477], ["O", 0.3096, 0.3375, 0.5523], ["O", 0.4632, 0.4283, 0.6677], ["O", 0.3768, 0.9042, 0.8719], ["O", 0.9052, 0.2786, 0.7044], ["O", 0.9798, 0.4953, 0.7555], ["O", 0.9567, 0.9428, 0.6549], ["Ti", 0.9991, 0.1529, 0.8372], ["Hf", 0.8056, 0.5629, 0.5352], ["Hf", 0.8965, 0.7629, 0.4145], ["O", 0.564, 0.0367, 0.582], ["O", 0.0787, 0.8455, 0.3783], ["Ti", 0.3793, 0.2797, 0.8504], ["Ti", 0.2862, 0.3221, 0.634], ["O", 0.7466, 0.7043, 0.8748], ["O", 0.8623, 0.4328, 0.8524], ["Hf", 0.3779, 0.0374, 0.6088], ["Hf", 0.7901, 0.4045, 0.4039], ["Hf", 0.484, 0.3701, 0.5033], ["O", 0.75, 0.0246, 0.665], ["Ti", 0.531, 0.1228, 0.7493], ["O", 0.3974, 0.4645, 0.7809], ["O", 0.8484, 0.1016, 0.782], ["Hf", 0.1059, 0.4404, 0.701], ["O", 0.2927, 0.7247, 0.3363], ["Hf", 0.8202, 0.7194, 0.6981], ["O", 0.48, 0.735, 0.5503], ["H", 0.133, 0.2423, 0.3072], ["H", 0.5059, 0.6208, 0.2801], ["H", 0.7966, 0.017, 0.2501], ["H", 0.2804, 0.0704, 0.311], ["H", 0.8138, 0.3817, 0.8874], ["H", 0.1553, 0.6066, 0.908], ["H", 0.4396, 0.9526, 0.9038], ["H", 0.0267, 0.5005, 0.8712]]}, "definitions": "The barrier for holes is the channel's valence edge less the insulator's, and that for electrons is the insulator's conduction edge less the channel's. By our own rule, the glass's valence edge passes over one filled level for every 20 anions, which in oxides usually puts it 0.2 to 0.7 eV under the highest, and with nitrogen can put it further. Its conduction edge passes over up to as many empty levels that are spread over fewer than ten atoms.", "run_times": ["r²SCAN and HSE06 on the channel in our DFT code, 2 runs (3 to 12 atoms): 10 to 58 s each on 16 vCPUs (AMD EPYC).", "melt, quench and vibrations of the glass with PET-MAD, 6 runs (105 atoms): 1,919 to 3,175 s each on 4 vCPUs (AMD EPYC).", "r²SCAN relaxation of the glass in our DFT code, 6 runs (105 atoms): 136 to 359 s each on 16 vCPUs (AMD EPYC).", "levels of the glass in our DFT code, once with HSE06 and twice with dielectric-dependent PBE0, 6 runs (105 atoms): 445 to 846 s each on 16 vCPUs (AMD EPYC, Intel Xeon).", "melt and quench of the film with PET-MAD, 16 runs (132 atoms): 1,866 to 3,560 s each on 4 vCPUs (AMD EPYC).", "relaxation of the sheet on the film with PET-MAD and D3, 16 runs (168 atoms): 516 to 724 s each on 4 vCPUs (AMD EPYC).", "r²SCAN+rVV10 relaxation of the stack in our DFT code, 16 runs (168 atoms): 108 to 250 s each on 16 vCPUs (AMD EPYC, Intel Xeon)."]}